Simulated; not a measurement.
{"film": "Ir", "face": "Ir(100)", "precursor": "Ir(acac)3", "co_reactants": ["HCOOH"], "abbreviations": {"Hacac": "acetylacetone (enol), C5H8O2", "acac": "acetylacetonate, C5H7O2"}, "about": "A calculated cycle of thermal atomic layer deposition (ALD), in growth on one face of the film itself, so it says nothing of nucleation on another material. Its values are calculated, and use a measurement only where they say so. The precursor and the process may never have been tried, and volatility wasn't calculated. * marks an adsorbed species, (g) a gas and (s) a solid. Formulas show which atoms are joined, and no multiple bonds.", "caveat": "In rev-vdW-DF2's tests of this slab with Cl, CO and an adatom, a finer k-mesh than the energies' moved an energy of adsorption by up to 0.009 eV (0.5%), a wider cell (where the site was the same) by 0.02 eV (0.9%), and more held layers by 0.06 eV (3.3%), where the percentages are of those energies' mean size. This face is as it was cut. A real clean Ir(100) takes on a denser, nearly hexagonal top layer, which many adsorbates undo, and which wasn't calculated.", "series": ["Thermal ALD on Ir(100) with HCOOH, in which the metal's precursor changes", "Thermal ALD on Ir(100) from Ir(acac)3, in which the co-reactant changes", "Thermal ALD from Ir(acac)3 and HCOOH, in which the film or its face changes"], "conditions": "Ir(acac)3 at 10 Pa for 2 s, then HCOOH at 100 Pa for 10 s, each followed by 5 s in vacuum.", "method": {"slab": "The slab was cut from the crystal at rev-vdW-DF2's lattice (a = 3.859 Å), and is 7.7 Å thick, with its lowest 60% of atoms held. In rev-vdW-DF2 its surface energy is 22% above that of the lowest face that was tried, (111).", "dft": "Plane-wave PAW DFT in our DFT code. Each adsorbed fragment and each step was calculated alone on a slab about 11 to 14 Å wide. Learned potentials proposed poses and paths, and rev-vdW-DF2 gave the structures and the adsorbates' harmonic vibrations. r²SCAN+rVV10, optB88-vdW and RPBE are single points on those. optB88-vdW is close kin to rev-vdW-DF2, so their agreement shows little. RPBE has no dispersion, and can leave a molecule unbound on those structures, which acts as a false barrier to its landing, so its kinetics means little for bulky precursors.", "network": "The steps were listed by rule: the loss of each ligand, the scissions of small fragments, chosen transfers of H and of ligands, and the ways to volatile products. A step outside that list may be faster. A metal complex or silane that any of our cycles doses is taken only in the pose in which it lands, even where a step makes it on the face. Some have a form that is lower by 0.2 to about 2 eV, so such a step can be far too slow. A larger ligand breaks down only by the one or two routes that a rough search with the learned potential PET-MAD found easiest, and takes H in one order. That choice matters: for one Ru precursor, adding other cycles' carbon fragments cut the growth 7 to 600 times, and the precursor's own deposition thousands of times.", "rates": "Harmonic transition-state theory, on the adsorbates' own modes less a saddle's lowest, with those under 50 cm⁻¹ raised to that, and ideal gases with their full entropy. There's no tunnelling, and equivalent paths count once. Diffusion and a molecule's landing in its adsorbed state are assumed to have no barrier. An atom joins or leaves a solid, with no barrier, as a bare adatom. On a flat face a lone one usually lies well above the solid, so the last ligand may leave more easily at a real step or island. A metal atom can also do so with one of the face's O, as at a kink, and in a further run with one halogen. Either can give etching, which may or may not be real. Where DFT's layers of a compound film's own elements, or of Al or Zn, gather into islands, atoms also pass straight between those and the solids, which can speed etching as well as growth, though a step's values are a lone adatom's. Other atoms first have to leave theirs.", "simulation": "Our own mean-field rate equations, with 15 sites a nm² and nothing fitted to measurements, ran from the clean face for up to 100 cycles. Residues can go on building up for thousands, so even a growth that isn't marked as still changing may later fall, or stop. By-products never return, one with a metal, Si or B but no C or H leaves no faster than its vapour pressure in that functional allows (where it isn't also a reactant, and the calculated solids and 100 Pa of O2 can make it up; RPBE's is often many powers of ten above the others', and can give false etching), and the face keeps its structure. In a cycle, residues stay on top and block the face, and a solid that their chemical potentials favour is only noted. The precursor was also run by itself, on the steps that all its cycles on this face share, and once more with its metal's carbides, nitrides, oxides and phosphides free to grow and one atomic layer of the film within reach. Any carbon of its own can also become graphite, with no barrier, in a third such run, and in no other. In those three its own O, and its N except on a nitride, are crowded as its other fragments are. No other solid has a surface of its own, so the model can miss the growth of an oxide that ends a real window. The cycles ended sooner only where they repeated exactly, or were very slow to integrate. Any others are marked as still changing if their deposit varied by over 5% plus 0.005 atoms a nm² in the last 30, unless they swing. A swing's mean can depend on the time steps. Bare foreign adatoms that are under 1e-20 a site name no solid, unless the face also holds islands of them, or bare carbon chains.", "crowding": "A fragment's binding weakens as in DFT's layers of it, or of one with the same two or more atoms other than H, and steeply beyond the densest, which a small cell can make too sharp for a large ligand. Any other, and NH3, is raised by the layer's spreading pressure times its van der Waals footprint, and if it's volatile by at most its binding. Any attraction in DFT's layers is left out, unless single atoms gather into islands. A gas with a calculated vapour pressure counts as volatile above 1e-4 Pa, a sharp switch that can itself start or stop the growth. Only this cycle's own layers lend their curves, so another cycle on this face may crowd the same fragment differently. A molecule that may lie on top of the layer takes almost no room, so one that evaporates slowly can pile up past a layer. A metal complex's saddle is raised as its reactants are, and any other by the mean of its two sides. There are no hydrogen bonds between unlike species, so NH3 and H2O are hindered too much. In 5678 of our rev-vdW-DF2 calculations of a fragment or a saddle in a layer of another, made after this rule was chosen, the mean rise was 0.52 eV, and 0.80 eV by this rule, whose mean error was 0.50 eV (77% of the rises' mean size). 40% of those layers were of O, CO, Cl or F, and 75% on pure metals. A full layer can jam, since a step's products need their whole size in it, which can give a false lack of growth. Growth can be very sensitive to those sizes: making one residue 7% smaller cut one cycle's a hundredfold, and giving fragments that differ only in H their own sizes, in place of one, moved some onsets by over 200 K, in several functionals alike. The model also assumes that H crowds only H, that bare metal atoms crowd only each other, that a co-reactant's own O, N, halogen, Si, B, Al or Zn species crowd only each other (but for O beside a halide or oxide precursor), and that all the rest crowd each other. In DFT's layers those groups do crowd each other. The assumption stands in for a real layer's defects and for reactions on top of it, so the groups' amounts can add up to more than a real face holds. One further run has a single group. Where a layer was calculated in two cells, and its lone fragment binds more strongly in the wider one than in the narrower, that gain is left out, as is any smaller repulsion."}, "checks_against_measurements": ["This model missed our pass mark against published processes (70% of each outcome right, and temperatures within 50 K, better than guessing their median and 75% in order). So did an earlier version, whose cases guided its changes. It ran at its own doses, on flat faces, and is fitted to no case, but wasn't built blind to any. Growth counted, self-limited or not, at any temperature that the paper tried, unless one foreign solid stayed favoured. The figures are rev-vdW-DF2's. Its new cases are too few for a pass. Of 6 processes that grew the metal, it grew it in 3, but all of those are just old cases with one more dose. In 6 that grew an oxide or a nitride, it grew no metal, but nothing else either. For 7 precursors, its temperatures of decomposition were a mean 219 K from the published ones (42% of the absolute temperature; +162 K with its sign), or 120 K (23%; +40 K) if their carbon can become graphite, against 85 K for guessing their median. Many of the published ones are only upper bounds, and one is disputed. On the old cases, which are no test of the changes, it grew the metal in 19 of the 24 that did (RPBE in 4, and rev-vdW-DF2 in 2 if every adsorbate crowds every other), and wrongly in 3 of the 11 that didn't. It was off by 78 K (16%; +58 K) in 18 lowest reported temperatures of growth, against 47 K for guessing, and by 267 K (50%; +255 K) in 8 of decomposition, or 126 K (24%; +37 K) with graphite, against 86 K. Temperatures outside 50 to 650 °C count as those ends, and without graphite 9 of the 15 precursors didn't decompose below 650 °C. Most of the processes that grew the metal burn the ligands of Ru, Rh or Ir, and none confirms the model's growth from a chloride, or of a silicide or an aluminide.", "The model also missed our pass mark on published processes for Co, Cu, Ni, Pt, W and four nitrides, with no silicide or aluminide among them. They were listed beforehand, but the model was then changed after runs on closely related cycles, and a few weren't calculated. In rev-vdW-DF2 it grew the metal in 13 of 15 that did (7 if every adsorbate crowds every other, and 4 in RPBE), though two of those were only a Cu precursor's own decomposition. The count stayed at 13 until more of nitrogen's steps were added, which made it 14, but that came after these results had been seen, so the gain is no test. It grew the metal in just 2 of 12 more that had been set aside as poorer tests. It grew a conducting nitride in 2 of 10 that did, and only from 450 °C. Of 28 that gave an oxide, another nitride or nothing, it wrongly grew the conductor in 11 (4 with that crowding), and nothing in 14. With O₂ or O₃ as the only co-reactant, all 12 processes of Co, Cu, Ni and W really gave oxides, but it gave the metal in 7. It was off by a mean 122 K (23% of the absolute temperature; +89 K with its sign) in 11 lowest reported temperatures of growth, most of all on the nitrides, against 79 K for guessing their median. In 11 temperatures of decomposition, many only bounds and none on Cu or Ni, it was off by 264 K (51%; +264 K), or 135 K (26%; +84 K) with graphite, against 66 K. Those figures count as 650 °C the 2 that didn't grow below that, and the 7 that didn't decompose (1 with graphite).", "Against the tabulated enthalpies of 26 whole reactions of 12 precursors (halides, carbonyls and RuO₄), for each molecule of precursor, the mean absolute error was 1.57 eV (47% of the mean size) in rev-vdW-DF2, 1.59 (47%) in r²SCAN+rVV10, 1.94 (57%) in optB88-vdW and 1.76 (52%) in RPBE. Every one was too far uphill in every method, so the methods' spread doesn't show this error. VASP repeated three of them in all but RPBE, and was a further 0.05 to 0.36 eV uphill (2% to 13% of the error). In rev-vdW-DF2, 93 differences between them of over 0.3 eV (5.1 on average) were 15% off, and 95% had the right sign. So rev-vdW-DF2 missed our pass mark (0.5 eV and 15%). For 3 that burn two precursors' ligands, the mean absolute error was 5.53 eV (8.9% of the mean size) in rev-vdW-DF2, 4.46 (7.1%) in r²SCAN+rVV10, 5.67 (9.1%) in optB88-vdW and 4.88 (7.8%) in RPBE. So rev-vdW-DF2 missed our pass mark (the same).", "Against 15 barriers of small molecules on Ru, Rh, Ir and NiAl, derived from measurements (three are those of functionals that match molecular beams, one of them RPBE), the mean absolute error was 0.41 eV (46% of the mean size) in rev-vdW-DF2, 0.50 (55%) in r²SCAN+rVV10, 0.35 (39%) in optB88-vdW and 0.16 (18%) in RPBE. On average rev-vdW-DF2 put the 7 from the gas 0.56 eV (77%) too low, the 5 splittings on the surface 0.29 eV (31%) too low and the 3 recombinations 0.28 eV (22%) too high. In rev-vdW-DF2, 29 differences between them of over 0.2 eV (0.87 on average) were 58% off, and 86% had the right sign. So rev-vdW-DF2 missed our pass mark (0.2 eV and 25%, with differences under 50% off and 85% right in sign). RPBE met it. Trends between faces are barely tested. No measured case had a halogen, a precursor or a large ligand, or was on Mo or a silicide.", "Against 9 binding energies of H, O and small molecules on Ru, Rh and Ir, derived from measurements, the mean absolute error was 0.33 eV (29% of the mean size) in rev-vdW-DF2, 0.49 (43%) in r²SCAN+rVV10, 0.33 (29%) in optB88-vdW and 0.29 (25%) in RPBE. In rev-vdW-DF2, all of them were too strong. RPBE's error is mostly that of NH₃ and two alkanes, which it binds too weakly or not at all. In rev-vdW-DF2, 7 differences between them of over 0.2 eV (0.61 on average) were 25% off, and 100% had the right sign. So rev-vdW-DF2 missed our pass mark (0.2 eV and 25%, with differences under 50% off and 85% right in sign). Trends between faces are barely tested. No measured case had a halogen, a precursor or a large ligand, or was on Mo or a compound."], "this_network": {"fragments": 67, "steps": {"with a saddle": 95, "with no saddle on their lowest proposed path": 3, "with an estimated top": 2, "dropped, since a fragment of theirs falls apart by itself": 1, "left out for want of a value": 1}, "layers": 12, "left_out": ["C2H5* → CH3* + CH2*"]}, "how_steps_are_given": "Each functional's list is the reaction energy and the barrier (electronic, in eV), and log10 of the rate constant per second at 200, 300 and 400 °C. All are for the bare face, and count from reactants that lie apart, so crowding changes them. A rate is the constant times each reactant's coverage, and a landing's is for one site at its dose's pressure. The bonds and the prefactor are rev-vdW-DF2's, and the prefactor goes with the electronic barrier at 300 °C. The lists of fastest steps rank only scissions, chosen transfers and desorption, and not additions or most other reverse steps, which may be faster.", "cycle": {"simulation": "rev-vdW-DF2's at 350 °C", "outcome": "self-limited growth, with solid C favoured", "its last cycle's balance for each Ir atom, to two figures, without traces but with side reactions, which an endless supply of gas can make huge": "Ir(acac)3(g) + 130000 HCOOH(g) → Ir(s) + 120000 CO2(g) + 8000 CO(g) + 120000 H2(g) + 8000 H2O(g)", "route": "One closed route along that cycle's net flows, for one unit of Ir. Others run beside it, so its net reaction needn't be the balance.", "net": {"reaction": "Ir(acac)3(g) + 11 HCOOH(g) → Ir(s) + 2 CO2(g) + 24 CO(g) + 43/2 H2(g)", "electronic energy, and free energy at 200, 300 and 400 °C with each gas at 1 bar, in eV": {"rev-vdW-DF2": [31.08, 1.85, -3.05, -7.99], "r²SCAN+rVV10": [34.23, 5.0, 0.1, -4.83], "optB88-vdW": [29.26, 0.03, -4.87, -9.8], "RPBE": [25.57, -3.66, -8.57, -13.5]}, "agreement": "The functionals disagree on the sign at 300 °C, where they differ by up to 8.67 eV, or 209% of its mean size.", "by_other_methods": {"about": "Enthalpy at 298 K, partly from measurement. The gases and the solid's free atoms are in each method, in Gaussians, with rev-vdW-DF2's vibrations. The atoms condense by their elements' measured enthalpies of sublimation (CRC Handbook, 2000), and a compound forms from its elements in rev-vdW-DF2. It has no spin–orbit coupling, whose lowering of a heavy atom would put deposition further downhill. No rate or simulation uses it. Against the tabulated enthalpies of 12 reductions of gaseous halides and oxides by H₂, the mean absolute error was 0.46 eV (20% of the mean size) in ωB97M-V, 0.55 (23%) in ωB97M(2) and 0.35 (15%) in CCSD(T). So ωB97M-V missed our pass mark (0.5 eV and 15%). On the 26 reactions by which the slabs' methods were checked, the mean absolute error was 0.72 eV (21% of the mean size) in ωB97M-V, 0.85 (25%) in ωB97M(2) and 0.32 (9.4%) in CCSD(T). On the 3 that burn ligands, the mean absolute error was 1.68 eV (2.7% of the mean size) in ωB97M-V, 1.68 (2.7%) in ωB97M(2) and 0.32 (2.1%) in CCSD(T) (on the 1 that gave a value). No scored case had Rh or Ir.", "enthalpy_at_25_°C_eV": {"ωB97M-V": 20.02, "ωB97M(2)": 19.55}}}, "doses": [{"dose": "Ir(acac)3", "sum": "Ir(acac)3(g) → Ir(s) + 2 CO2(g) + 2 CO(g) + 21/2 H2(g) + 11 C*", "steps": [{"step": "Ir(acac)3(g) → Ir(acac)3*", "rev-vdW-DF2": [-3.12, 0.0, 3.6, 3.5, 3.5], "r²SCAN+rVV10": [-3.92, 0.0, 3.6, 3.5, 3.5], "optB88-vdW": [-3.13, 0.0, 3.6, 3.5, 3.5], "RPBE": [0.43, 0.43, -10.4, -9.6, -9.0]}, {"step": "Ir(acac)3* → Ir(CH3C(O)CHC(CH2)O)(acac)2* + H*", "rev-vdW-DF2": [-2.02, 0.67, 7.1, 8.1, 8.8], "r²SCAN+rVV10": [-2.46, 0.62, 7.6, 8.5, 9.2], "optB88-vdW": [-1.78, 0.75, 6.2, 7.4, 8.2], "RPBE": [-0.5, 0.72, 6.5, 7.7, 8.5], "bonds_at_the_saddle": "C–H 1.31 Å", "log10_prefactor": 14.0}, {"step": "Ir(CH3C(O)CHC(CH2)O)(acac)2* → Ir(acac)2* + CH3C(O)CHC(CH2)O*", "rev-vdW-DF2": [-0.87, 1.13, 4.4, 6.4, 7.7], "r²SCAN+rVV10": [-0.88, 1.3, 2.6, 4.9, 6.4], "optB88-vdW": [-0.75, 1.12, 4.5, 6.4, 7.7], "RPBE": [-1.02, 0.52, 10.9, 11.7, 12.2], "bonds_at_the_saddle": "Ir–O 2.79 Å", "log10_prefactor": 16.3}, {"step": "Ir(acac)2* → Ir(acac)* + acac*", "rev-vdW-DF2": [-0.37, 0.77, 4.5, 6.0, 7.0], "r²SCAN+rVV10": [-0.44, 0.76, 4.7, 6.1, 7.1], "optB88-vdW": [-0.29, 0.76, 4.7, 6.1, 7.1], "RPBE": [-0.34, 0.78, 4.5, 6.0, 7.0], "bonds_at_the_saddle": "Ir–O 2.44 Å", "log10_prefactor": 12.8}, {"step": "Ir(acac)* → Ir(CH3C(O)CHC(CH2)O)* + H*", "rev-vdW-DF2": [-0.5, 0.59, 7.9, 8.8, 9.4], "r²SCAN+rVV10": [-0.65, 8.1, 9.0, 9.5], "optB88-vdW": [-0.48, 0.68, 7.0, 8.0, 8.7], "RPBE": [-0.4, 0.7, 6.7, 7.8, 8.6], "bonds_at_the_saddle": "C–H 1.44 Å", "log10_prefactor": 14.0}, {"step": "Ir(CH3C(O)CHC(CH2)O)* → Ir* + CH3C(O)CHC(CH2)O*", "rev-vdW-DF2": [0.03, 0.71, 5.3, 6.6, 7.5], "r²SCAN+rVV10": [0.0, 0.73, 5.0, 6.3, 7.3], "optB88-vdW": [0.08, 0.69, 5.4, 6.7, 7.6], "RPBE": [0.24, 0.73, 5.0, 6.3, 7.3], "bonds_at_the_saddle": "Ir–O 3.24 Å", "log10_prefactor": 12.8}, {"step": "CH3C(O)CHC(CH2)O* → CH2C(O)CHC(CH2)O* + H*", "times": "2", "rev-vdW-DF2": [-0.48, 0.58, 8.0, 8.9, 9.6], "r²SCAN+rVV10": [-0.62, 0.52, 8.6, 9.4, 10.0], "optB88-vdW": [-0.43, 0.65, 7.3, 8.4, 9.1], "RPBE": [-0.36, 0.66, 7.2, 8.2, 9.0], "bonds_at_the_saddle": "C–H 1.30 Å", "log10_prefactor": 14.1}, {"step": "CH2C(O)CHC(CH2)O* → CH2C(O)CHC(CH)O* + H*", "times": "2", "rev-vdW-DF2": [-0.07, 0.61, 7.9, 8.8, 9.5], "r²SCAN+rVV10": [-0.11, 0.63, 7.7, 8.7, 9.4], "optB88-vdW": [0.02, 0.7, 6.9, 8.0, 8.8], "RPBE": [-0.08, 0.6, 8.0, 8.9, 9.5], "bonds_at_the_saddle": "C–H 1.48 Å", "log10_prefactor": 14.2}, {"step": "acac* → CH3C(CH)O* + CH3CO*", "rev-vdW-DF2": [-0.74, 0.41, 9.0, 9.8, 10.3], "r²SCAN+rVV10": [-0.91, 0.4, 9.1, 9.8, 10.4], "optB88-vdW": [-0.71, 0.41, 9.0, 9.7, 10.3], "RPBE": [-0.7, 0.35, 9.7, 10.3, 10.8], "bonds_at_the_saddle": "C–C 1.95 Å", "log10_prefactor": 13.4}, {"step": "CH2C(O)CHC(CH)O* → CHC(O)CHC(CH)O* + H*", "times": "2", "rev-vdW-DF2": [-0.12, 0.56, 8.4, 9.2, 9.8], "r²SCAN+rVV10": [-0.15, 0.59, 8.1, 9.0, 9.6], "optB88-vdW": [-0.04, 0.66, 7.4, 8.4, 9.1], "RPBE": [-0.14, 0.55, 8.6, 9.4, 9.9], "bonds_at_the_saddle": "C–H 1.48 Å", "log10_prefactor": 14.2}, {"step": "CHC(O)CHC(CH)O* → CHC(O)CC(CH)O* + H*", "times": "2", "note": "Its lowest proposed path had no saddle. Any further barrier is the height of a pose on that path over the lowest one.", "rev-vdW-DF2": [-0.39, 9.4, 10.3, 10.9], "r²SCAN+rVV10": [-0.35, 0.65, 8.4, 9.5, 10.3], "optB88-vdW": [-0.41, 0.55, 9.5, 10.4, 11.0], "RPBE": [-0.75, 0.19, 13.0, 13.1, 13.1], "log10_prefactor": 15.2}, {"step": "CHC(O)CC(CH)O* → CHC(O)CCO* + CH*", "times": "2", "rev-vdW-DF2": [-0.16, 0.84, 5.0, 6.5, 7.6], "r²SCAN+rVV10": [-0.24, 0.83, 5.1, 6.6, 7.6], "optB88-vdW": [-0.07, 0.82, 5.2, 6.7, 7.7], "RPBE": [-0.16, 0.84, 4.9, 6.5, 7.5], "bonds_at_the_saddle": "C–C 2.19 Å", "log10_prefactor": 13.9}, {"step": "CHC(O)CCO* → CHC(C)O* + CO*", "times": "2", "rev-vdW-DF2": [-0.79, 0.41, 9.1, 9.9, 10.4], "r²SCAN+rVV10": [-0.94, 0.37, 9.5, 10.2, 10.7], "optB88-vdW": [-0.84, 0.41, 9.2, 9.9, 10.4], "RPBE": [-0.95, 0.41, 9.1, 9.8, 10.4], "bonds_at_the_saddle": "C–C 1.88 Å", "log10_prefactor": 13.5}, {"step": "CH3C(CH)O* → CH3CCH* + O*", "rev-vdW-DF2": [-0.37, 0.93, 3.8, 5.5, 6.6], "r²SCAN+rVV10": [-0.31, 1.01, 2.9, 4.7, 6.0], "optB88-vdW": [-0.35, 0.95, 3.6, 5.3, 6.4], "RPBE": [-0.37, 0.98, 3.3, 5.0, 6.2], "bonds_at_the_saddle": "C–O 1.92 Å", "log10_prefactor": 13.6}, {"step": "CHC(C)O* → CCO* + CH*", "times": "2", "rev-vdW-DF2": [-1.02, 0.78, 5.9, 7.3, 8.3], "r²SCAN+rVV10": [-1.13, 0.82, 5.5, 7.0, 8.0], "optB88-vdW": [-0.9, 0.75, 6.2, 7.6, 8.5], "RPBE": [-0.99, 0.79, 5.8, 7.2, 8.2], "bonds_at_the_saddle": "C–C 2.17 Å", "log10_prefactor": 14.2}, {"step": "CH3CCH* → CH2CCH* + H*", "rev-vdW-DF2": [-0.16, 0.63, 7.1, 8.1, 8.8], "r²SCAN+rVV10": [-0.28, 7.8, 8.7, 9.3], "optB88-vdW": [-0.09, 0.72, 6.2, 7.4, 8.2], "RPBE": [0.02, 0.78, 5.5, 6.8, 7.7], "bonds_at_the_saddle": "C–H 1.45 Å", "log10_prefactor": 13.7}, {"step": "CH2CCH* → CHCCH* + H*", "rev-vdW-DF2": [0.34, 1.22, 1.9, 3.9, 5.3], "r²SCAN+rVV10": [0.24, 1.21, 2.0, 4.0, 5.4], "optB88-vdW": [0.42, 1.32, 0.8, 3.0, 4.5], "RPBE": [0.43, 1.31, 1.0, 3.1, 4.7], "bonds_at_the_saddle": "C–H 1.34 Å", "log10_prefactor": 14.6}, {"step": "CH3CO* → CH3C* + O*", "rev-vdW-DF2": [-0.1, 0.56, 7.4, 8.4, 9.1], "r²SCAN+rVV10": [-0.14, 0.6, 7.0, 8.0, 8.8], "optB88-vdW": [-0.07, 0.53, 7.7, 8.7, 9.4], "RPBE": [-0.12, 0.56, 7.5, 8.5, 9.2], "bonds_at_the_saddle": "C–O 1.99 Å", "log10_prefactor": 13.3}, {"step": "CHCCH* → CHC* + CH*", "rev-vdW-DF2": [-0.79, 0.97, 3.1, 4.8, 6.1], "r²SCAN+rVV10": [-0.91, 1.0, 2.8, 4.5, 5.8], "optB88-vdW": [-0.72, 1.04, 2.4, 4.2, 5.5], "RPBE": [-0.77, 1.0, 2.7, 4.5, 5.8], "bonds_at_the_saddle": "C–C 1.75 Å", "log10_prefactor": 13.3}, {"step": "CCO* → CO* + C*", "times": "2", "rev-vdW-DF2": [-0.96, 0.61, 6.7, 7.8, 8.5], "r²SCAN+rVV10": [-1.12, 0.61, 6.7, 7.8, 8.5], "optB88-vdW": [-0.95, 0.65, 6.3, 7.4, 8.2], "RPBE": [-1.0, 0.6, 6.8, 7.8, 8.5], "bonds_at_the_saddle": "C–C 1.79 Å", "log10_prefactor": 13.1}, {"step": "CH3C* → CH2C* + H*", "rev-vdW-DF2": [0.09, 0.8, 4.9, 6.2, 7.1], "r²SCAN+rVV10": [0.0, 0.78, 5.2, 6.5, 7.3], "optB88-vdW": [0.16, 0.87, 4.2, 5.6, 6.7], "RPBE": [0.24, 0.92, 3.7, 5.2, 6.2], "bonds_at_the_saddle": "C–H 1.53 Å", "log10_prefactor": 13.3}, {"step": "CH2C* → CHC* + H*", "rev-vdW-DF2": [-0.34, 0.41, 9.7, 10.2, 10.6], "r²SCAN+rVV10": [-0.43, 0.37, 10.1, 10.6, 10.9], "optB88-vdW": [-0.3, 0.44, 9.3, 9.9, 10.4], "RPBE": [-0.23, 0.5, 8.7, 9.5, 10.0], "bonds_at_the_saddle": "C–H 1.44 Å", "log10_prefactor": 13.8}, {"step": "CHC* → CH* + C*", "times": "2", "rev-vdW-DF2": [-0.58, 1.35, -0.8, 1.6, 3.3], "r²SCAN+rVV10": [-0.71, 1.35, -0.9, 1.6, 3.3], "optB88-vdW": [-0.47, 1.4, -1.4, 1.1, 2.9], "RPBE": [-0.56, 1.35, -0.8, 1.6, 3.3], "bonds_at_the_saddle": "C–C 1.95 Å", "log10_prefactor": 13.5}, {"step": "CO* + O* → CO2*", "times": "2", "rev-vdW-DF2": [0.86, 0.95, 2.3, 4.0, 5.2], "r²SCAN+rVV10": [0.84, 1.04, 1.4, 3.3, 4.6], "optB88-vdW": [0.95, 1.0, 1.4, 3.2, 4.5], "RPBE": [1.14, 1.14, -0.6, 1.6, 3.1], "bonds_at_the_saddle": "C–O 1.71 Å", "log10_prefactor": 12.4}, {"step": "CO2* → CO2(g)", "times": "2", "rev-vdW-DF2": [0.3, 0.3, 13.0, 13.1, 13.1], "r²SCAN+rVV10": [0.59, 0.59, 10.5, 11.6, 12.3], "optB88-vdW": [0.24, 0.24, 13.0, 13.1, 13.1], "RPBE": [-0.64, 0.0, 13.0, 13.1, 13.1], "log10_prefactor": 15.7}, {"step": "CO* → CO(g)", "times": "2", "rev-vdW-DF2": [2.24, 2.24, -7.5, -3.5, -0.7], "r²SCAN+rVV10": [2.48, 2.48, -10.0, -5.6, -2.5], "optB88-vdW": [2.2, 2.2, -7.1, -3.2, -0.4], "RPBE": [1.87, 1.87, -3.6, -0.3, 2.0], "log10_prefactor": 16.2}, {"step": "CH* → C* + H*", "times": "7", "rev-vdW-DF2": [0.09, 1.03, 3.5, 5.2, 6.5], "r²SCAN+rVV10": [0.01, 1.06, 3.3, 5.0, 6.3], "optB88-vdW": [0.13, 1.09, 2.9, 4.8, 6.1], "RPBE": [0.14, 1.08, 3.0, 4.8, 6.1], "bonds_at_the_saddle": "C–H 1.46 Å", "log10_prefactor": 14.3}, {"step": "2 H* → H2*, with no saddle by assumption", "times": "21/2", "note": "Many starts of H2* fell apart as they relaxed on the learned potential PET-MAD, so the simulation lets it split and rejoin with no saddle, beside any path that has one. DFT didn't test that.", "reaction_energy_eV": {"rev-vdW-DF2": 1.24, "r²SCAN+rVV10": 1.51, "optB88-vdW": 1.13, "RPBE": 1.04}}, {"step": "H2* → H2(g)", "times": "21/2", "rev-vdW-DF2": [0.05, 0.05, 11.7, 11.6, 11.6], "r²SCAN+rVV10": [0.07, 0.07, 11.5, 11.5, 11.4], "optB88-vdW": [0.06, 0.06, 11.5, 11.5, 11.5], "RPBE": [-0.03, 0.0, 12.6, 12.3, 12.2], "log10_prefactor": 12.1}, {"step": "Ir* → Ir(s)", "reaction_energy_eV": {"rev-vdW-DF2": -0.85, "r²SCAN+rVV10": -0.91, "optB88-vdW": -0.74, "RPBE": -0.7}}]}, {"dose": "HCOOH", "sum": "11 HCOOH(g) + 11 C* → 22 CO(g) + 11 H2(g)", "steps": [{"step": "HCOOH(g) → HCOOH*", "times": "11", "rev-vdW-DF2": [-0.85, 0.0, 5.1, 5.0, 5.0], "r²SCAN+rVV10": [-1.06, 0.0, 5.1, 5.0, 5.0], "optB88-vdW": [-0.87, 0.0, 5.1, 5.0, 5.0], "RPBE": [-0.2, 0.0, 3.3, 3.1, 3.0]}, {"step": "HCOOH* → HCOO* + H*", "times": "11", "rev-vdW-DF2": [-0.8, 0.33, 10.6, 11.0, 11.3], "r²SCAN+rVV10": [-0.95, 0.35, 10.3, 10.7, 11.1], "optB88-vdW": [-0.8, 0.3, 10.9, 11.2, 11.5], "RPBE": [-0.62, 0.32, 10.7, 11.0, 11.3], "bonds_at_the_saddle": "O–H 1.85 Å", "log10_prefactor": 13.9}, {"step": "HCOO* → HCO* + O*", "times": "11", "rev-vdW-DF2": [0.08, 0.71, 5.3, 6.5, 7.3], "r²SCAN+rVV10": [0.02, 0.73, 5.0, 6.3, 7.2], "optB88-vdW": [0.15, 0.75, 4.8, 6.1, 7.0], "RPBE": [0.38, 0.95, 2.7, 4.3, 5.5], "bonds_at_the_saddle": "O–C 1.85 Å", "log10_prefactor": 12.7}, {"step": "HCO* → CO* + H*", "times": "11", "rev-vdW-DF2": [-0.87, 0.71, 7.1, 8.4, 9.3], "r²SCAN+rVV10": [-0.95, 0.84, 5.7, 7.2, 8.3], "optB88-vdW": [-0.91, 0.65, 7.7, 8.9, 9.7], "RPBE": [-1.19, 0.41, 10.3, 11.0, 11.5], "bonds_at_the_saddle": "C–H 1.17 Å", "log10_prefactor": 14.6}, {"step": "C* + O* → CO*", "times": "11", "rev-vdW-DF2": [-0.7, 1.42, -2.4, 0.2, 2.1], "r²SCAN+rVV10": [-0.64, 1.54, -3.7, -0.9, 1.2], "optB88-vdW": [-0.81, 1.34, -1.6, 0.9, 2.7], "RPBE": [-1.04, 1.44, -2.6, 0.1, 2.0], "bonds_at_the_saddle": "C–O 2.00 Å", "log10_prefactor": 12.7}, {"step": "CO* → CO(g)", "times": "22", "values": "as above"}, {"step": "2 H* → H2*, with no saddle by assumption", "times": "11", "values": "as above"}, {"step": "H2* → H2(g)", "times": "11", "values": "as above"}]}]}, "competing_reactions": {"fastest_steps_of_each_reactant_and_ligand": {"Ir(acac)3*": [{"step": "Ir(acac)3* → Ir(CH3C(O)CHC(CH2)O)(acac)2* + H*", "values": "as above"}, {"step": "Ir(acac)3* → Ir(acac)2* + acac*", "note": "Its top is the highest of several saddles.", "rev-vdW-DF2": [-2.32, -4.4, -1.4, 0.7], "r²SCAN+rVV10": [-2.56, 1.71, -5.0, -1.9, 0.3], "optB88-vdW": [-2.05, 1.65, -4.3, -1.3, 0.8], "RPBE": [-1.36, 1.84, -6.3, -3.0, -0.6], "bonds_at_the_saddle": "Ir–O 2.07 Å", "log10_prefactor": 13.1}, {"step": "Ir(acac)3* → Ir(acac)3(g)", "rev-vdW-DF2": [3.12, 3.12, -10.8, -5.0, -1.0], "r²SCAN+rVV10": [3.92, 3.92, -19.4, -12.1, -7.0], "optB88-vdW": [3.13, 3.13, -11.0, -5.2, -1.1], "RPBE": [-0.43, 0.0, 13.0, 13.1, 13.1], "log10_prefactor": 22.4}], "HCOOH*": [{"step": "acac* + HCOOH* → Hacac* + HCOO*", "rev-vdW-DF2": [-0.68, 0.05, 11.5, 11.4, 11.3], "r²SCAN+rVV10": [-0.76, 0.02, 11.9, 11.7, 11.6], "optB88-vdW": [-0.68, 0.11, 10.9, 10.9, 10.9], "RPBE": [-0.46, 0.53, 6.5, 7.3, 7.8], "bonds_at_the_saddle": "O–H 1.31 Å, O–H 1.16 Å", "log10_prefactor": 11.9}, {"step": "HCOOH* → HCOO* + H*", "values": "as above"}, {"step": "HCOOH* → HCO* + OH*", "rev-vdW-DF2": [-0.74, 0.23, 9.6, 9.9, 10.2], "r²SCAN+rVV10": [-0.94, 0.19, 9.9, 10.2, 10.5], "optB88-vdW": [-0.69, 0.23, 9.6, 9.9, 10.2], "RPBE": [-0.32, 0.49, 6.7, 7.6, 8.2], "bonds_at_the_saddle": "C–O 1.87 Å", "log10_prefactor": 11.9}, {"step": "HCOOH* → HCOOH(g)", "rev-vdW-DF2": [0.85, 0.85, 7.8, 9.3, 10.3], "r²SCAN+rVV10": [1.06, 1.06, 5.6, 7.4, 8.7], "optB88-vdW": [0.87, 0.87, 7.6, 9.1, 10.1], "RPBE": [0.2, 0.2, 13.0, 13.1, 13.1], "log10_prefactor": 16.7}], "acac*": [{"step": "acac* + HCOOH* → Hacac* + HCOO*", "values": "as above"}, {"step": "acac* → CH3C(CH)O* + CH3CO*", "values": "as above"}, {"step": "acac* → CH3C(O)CHC(CH2)O* + H*", "rev-vdW-DF2": [-0.56, 0.52, 7.8, 8.6, 9.1], "r²SCAN+rVV10": [-0.78, 0.38, 9.3, 9.8, 10.2], "optB88-vdW": [-0.48, 0.62, 6.8, 7.7, 8.4], "RPBE": [-0.16, 0.88, 4.0, 5.4, 6.4], "bonds_at_the_saddle": "C–H 1.34 Å", "log10_prefactor": 13.1}]}, "the_precursor_alone": {"about": "One dose and purge of the precursor on the clean face at 400 °C, in rev-vdW-DF2's simulation.", "gases_given_off_less_taken_up_per_nm2": {"H2(g)": 5.7, "CO(g)": 2.4, "H2O(g)": 0.9, "Ir(acac)3(g)": -0.62, "CO2(g)": 0.23}, "left_on_each_nm2": {"C*": 6.7}, "one_of_its_routes": "Ir(acac)3(g) → Ir(s) + 4 CO(g) + 17/2 H2(g) + 2 H2O(g) + 11 C*", "steps": [{"step": "Ir(acac)3(g) → Ir(acac)3*", "values": "as above"}, {"step": "Ir(acac)3* → Ir(CH3C(O)CHC(CH2)O)(acac)2* + H*", "values": "as above"}, {"step": "Ir(CH3C(O)CHC(CH2)O)(acac)2* → Ir(acac)2* + CH3C(O)CHC(CH2)O*", "values": "as above"}, {"step": "Ir(acac)2* → Ir(acac)* + acac*", "values": "as above"}, {"step": "Ir(acac)* → Ir(CH3C(O)CHC(CH2)O)* + H*", "values": "as above"}, {"step": "Ir(CH3C(O)CHC(CH2)O)* → Ir* + CH3C(O)CHC(CH2)O*", "values": "as above"}, {"step": "CH3C(O)CHC(CH2)O* → CH2C(O)CHC(CH2)O* + H*", "times": "2", "values": "as above"}, {"step": "CH2C(O)CHC(CH2)O* → CH2C(O)CHC(CH)O* + H*", "times": "2", "values": "as above"}, {"step": "acac* → CH3C(CH)O* + CH3CO*", "values": "as above"}, {"step": "CH2C(O)CHC(CH)O* → CHC(O)CHC(CH)O* + H*", "times": "2", "values": "as above"}, {"step": "CHC(O)CHC(CH)O* → CHC(O)CC(CH)O* + H*", "times": "2", "values": "as above"}, {"step": "CHC(O)CC(CH)O* → CHC(O)CCO* + CH*", "times": "2", "values": "as above"}, {"step": "CHC(O)CCO* → CHC(C)O* + CO*", "times": "2", "values": "as above"}, {"step": "CH3C(CH)O* → CH3CCH* + O*", "values": "as above"}, {"step": "CHC(C)O* → CCO* + CH*", "times": "2", "values": "as above"}, {"step": "CH3CCH* → CH2CCH* + H*", "values": "as above"}, {"step": "CH2CCH* → CHCCH* + H*", "values": "as above"}, {"step": "CH3CO* → CH3C* + O*", "values": "as above"}, {"step": "CHCCH* → CHC* + CH*", "values": "as above"}, {"step": "CCO* → CO* + C*", "times": "2", "values": "as above"}, {"step": "CH3C* → CH2C* + H*", "values": "as above"}, {"step": "CH2C* → CHC* + H*", "values": "as above"}, {"step": "CHC* → CH* + C*", "times": "2", "values": "as above"}, {"step": "CO* → CO(g)", "times": "4", "values": "as above"}, {"step": "CH* → C* + H*", "times": "7", "values": "as above"}, {"step": "2 H* → H2*, with no saddle by assumption", "times": "17/2", "values": "as above"}, {"step": "H2* → H2(g)", "times": "17/2", "values": "as above"}, {"step": "Ir* → Ir(s)", "values": "as above"}, {"step": "H* + O* → OH*", "times": "4", "rev-vdW-DF2": [-0.02, 0.82, 5.0, 6.5, 7.5], "r²SCAN+rVV10": [-0.02, 0.93, 3.8, 5.5, 6.7], "optB88-vdW": [-0.04, 0.86, 4.6, 6.1, 7.2], "RPBE": [-0.07, 0.84, 4.8, 6.2, 7.3], "bonds_at_the_saddle": "O–H 1.40 Å", "log10_prefactor": 13.6}, {"step": "2 OH* → H2O* + O*", "times": "2", "rev-vdW-DF2": [0.47, 0.47, 9.8, 10.8, 11.4], "r²SCAN+rVV10": [0.59, 0.59, 8.5, 9.7, 10.6], "optB88-vdW": [0.47, 0.47, 9.8, 10.8, 11.3], "RPBE": [0.35, 0.35, 10.9, 11.2, 11.5], "bonds_at_the_saddle": "O–H 1.22 Å, H–O 1.22 Å", "log10_prefactor": 14.9}, {"step": "H2O* → H2O(g)", "times": "2", "rev-vdW-DF2": [0.56, 0.56, 9.5, 10.3, 10.9], "r²SCAN+rVV10": [0.72, 0.72, 7.8, 9.0, 9.7], "optB88-vdW": [0.56, 0.56, 9.5, 10.3, 10.9], "RPBE": [0.14, 0.14, 13.0, 13.1, 13.1], "log10_prefactor": 15.3}]}, "by_thermodynamics": {"about": "Each reactant's most favourable overall reaction by itself or with the film, whatever its rate, among the calculated solids and this network's gases, by rev-vdW-DF2's free energy at 300 °C.", "Ir(acac)3": {"reaction": "Ir(acac)3(g) → Ir(s) + 27/4 C(s) + 3 CO2(g) + 21/4 CH4(g)", "electronic energy, and free energy at 200, 300 and 400 °C with each gas at 1 bar, in eV": {"rev-vdW-DF2": [-4.68, -9.81, -10.78, -11.72], "r²SCAN+rVV10": [-4.52, -9.65, -10.61, -11.55], "optB88-vdW": [-4.56, -9.69, -10.65, -11.59], "RPBE": [-5.51, -10.64, -11.61, -12.55]}, "agreement": "The functionals agree on the sign at 300 °C, where they differ by up to 1.00 eV, or 9% of its mean size."}, "HCOOH": {"reaction": "HCOOH(g) → 3/4 CO2(g) + 1/4 CH4(g) + 1/2 H2O(g)", "electronic energy, and free energy at 200, 300 and 400 °C with each gas at 1 bar, in eV": {"rev-vdW-DF2": [-0.48, -0.78, -0.84, -0.9], "r²SCAN+rVV10": [-0.51, -0.81, -0.87, -0.93], "optB88-vdW": [-0.5, -0.8, -0.86, -0.92], "RPBE": [-0.62, -0.92, -0.98, -1.04]}, "agreement": "The functionals agree on the sign at 300 °C, where they differ by up to 0.14 eV, or 16% of its mean size."}}, "decomposition_in_the_gas": {"method": "Single points in Gaussian bases in our DFT code, on PBE0-D3(BJ) structures, for the single steps that a search with the learned potential OrbMol-v2 found likeliest. Saddles have transition-state theory's rates, and bonds that break without one a ceiling, from rejoining at every collision. The rates are for 10 Pa of the vapour in 100 Pa of N2, and are forward ones alone, so less is lost where the products rejoin. Surfaces, chains and routes of several steps aren't counted, and can be far faster. Against 5 measured rates of silanes' and aluminium alkyls' eliminations at high pressure, the rates were off by a mean factor of 18.1 in ωB97M-V, 19.8 in PBE0-D3(BJ) and 86.0 in r²SCAN-D4. As free-energy barriers, in ωB97M-V, 8 differences between them of over 0.2 eV (0.68 on average) were 29% off, and 100% had the right sign. So ωB97M-V missed our pass mark (tenfold, with differences under 50% off and 85% right in sign). No transition metal's rate was checked, nor the slowing at low pressure. These rates aren't in the simulation.", "Ir(acac)3": {"fastest_at_400_°C": "Ir(acac)3 → Ir(acac)2 + acac", "log10 of a ceiling on the calculated channels' forward rate per second at 200, 300 and 400 °C": {"ωB97M-V": [-12.3, -6.2, -2.0], "PBE0-D3(BJ)": [-11.5, -5.6, -1.4], "r²SCAN-D4": [-12.6, -6.5, -2.2], "ωB97M(2)": [-14.3, -7.9, -3.4]}}, "HCOOH": {"fastest_at_400_°C": "HCOOH → H2O + CO", "log10 of the calculated channels' forward rate per second at 200, 300 and 400 °C": {"ωB97M-V": [-18.4, -13.1, -9.4], "PBE0-D3(BJ)": [-18.0, -12.8, -9.1], "r²SCAN-D4": [-16.7, -11.7, -8.2], "ωB97M(2)": [-18.3, -13.0, -9.3], "CCSD(T)": [-18.4, -13.1, -9.3]}}}}, "simulated_growth": {"about": "Simulated every 25 °C. Growth is the metal's atoms a nm² in the last cycle, and counts from 0.15. It's unlimited, as in chemical vapour deposition, if it's over 30 or if a dose of the precursor by itself still deposits over a quarter as much after 200 to 1,900 s of it, on the shared steps, which lack any traps or routes that this cycle's add. That deposit may then still be changing, by tenfold or more. What one reactant deposits otherwise is named at about that share, and etching is a net loss of the metal. Such rates assume an endless supply of gas. Self-limited growth needn't be saturated, since the cycle may clear the residues that stop a reactant by itself. A window is where growth is self-limited, the metal's share of the deposit is within 9 at.% of the film's, the precursor doesn't go on depositing with its residues, and no foreign solid is named. One is named only if it's favoured at the end of every dose (in unlimited growth, of the precursor's), among the elements and the incomplete set of compounds, nearly all binary, that were calculated. The face also has to hold over one atom a nm² of each of its foreign elements, even if only in whole ligands, so a solid may be favoured within a window too. Of several, the one that gains most for each of its atoms is named, though another may be more stable. Wherever growth passed those tests as self-limited, up to five cycles were also run with the precursor's dose 100 times as long, and likewise with that of any co-reactant with Al or Zn. The precursor's part of a deposit is its metal, and that co-reactant's is all the rest. Unless that part was then under 4.5 atoms a nm², or under 7.5 times the usual growth, whole runs followed with the dose 10 and 100 times as long, and one that swings gives its mean. A rise from one length to the next is steep if each usual dose's length adds over 0.15 atoms a nm², and over a quarter of the usual growth. Growth doesn't count as self-limited where that part passes 45 atoms a nm² (80 for the precursor on a metal, with a co-reactant of Si or B, or with one of Al or Zn where the precursor alone deposits under 0.15) with or after a steep rise, even if it then levels off. Where the hundredfold dose gave under 45, but over 13.5 and over 22.5 times the usual growth, a dose 1,000 times as long was run too, which counts only if its own rise is steep. All those runs start from the clean face, which a longer dose can poison sooner, so a rise can be missed. The amounts are given up to 400 °C, and not for the further runs. All four functionals put every checked deposition from a halide, a carbonyl or RuO4 too far uphill, by about half of its enthalpy's mean size, so a lack of growth, or etching, may be false even where they agree.", "doubt": "The precursor's carbon has no sink in the model's main runs, so any that stays shuts the face, and limits the growth by assumption. A lack of deposition by the precursor alone, or a window's upper end, is therefore no sign that it's stable. In the other limit, if its carbon can also become graphite with no barrier, which may be too easy, the precursor alone first goes on depositing at 250 °C in rev-vdW-DF2. Only bare C atoms and chains become graphite, so any other fragments can jam the face, and delay that by over 100 K. Near or below the simulated amounts of C*, DFT's layers rebuild the face or react, so their saturation is unsure, and a real face may go on reacting. Whether rev-vdW-DF2 has a window rests on which adsorbates are assumed to crowd each other.", "rev-vdW-DF2": {"outcomes": {"50 to 275 °C": "no growth of Ir, with solid C favoured", "300 to 500 °C": "self-limited growth, with solid C favoured", "525 to 650 °C": "self-limited growth"}, "°C": [100, 150, 200, 250, 300, 350, 400], "Ir in a cycle": [0, 0, 0, 0.049, 0.28, 0.36, 0.38], "Ir from the precursor alone, with no sink for its carbon": [0, 0, 0, 0, 0, 0, 0], "Ir from the precursor alone, if its residues can form solids, and its carbon graphite, with no barrier": [0, 0.019, 0.036, 0.3, 3.0, 23, 130], "C left in broken ligands by its first dose": [10, 10, 8.9, 7.7, 6.7, 6.7, 6.7], "at_275_°C_where_the_cycles_give_no_growth": {"left_on_each_nm2": {"CO*": 4.2, "C*": 2.5}, "most_limiting_step": "CO* → CO(g), in the dose and purge of HCOOH. Its barrier on the bare face is 2.24 eV. Made ten times faster both ways, it raises the growth a few cycles later from 0.13 to 0.4, the most of 44 tried that pile up no residue. Over the last 20 of 200 more cycles the mean growth is 0.4 with that haste, and 0.13 without."}}, "r²SCAN+rVV10": {"outcomes": {"50 to 325 °C": "no growth of Ir, with solid C favoured", "350 to 600 °C": "self-limited growth, with solid C favoured", "625 to 650 °C": "self-limited growth"}, "°C": [100, 150, 200, 250, 300, 350, 400], "Ir in a cycle": [0, 0, 0, 0, 0.052, 0.2, 0.22], "Ir from the precursor alone, with no sink for its carbon": [0, 0, 0, 0, 0, 0, 0], "Ir from the precursor alone, if its residues can form solids, and its carbon graphite, with no barrier": [0, 0.007, 0.0057, 0.055, 0.98, 8.8, 57], "C left in broken ligands by its first dose": [8.5, 9.4, 9.3, 8.4, 7.3, 6.8, 6.8], "at_325_°C_where_the_cycles_give_no_growth": {"left_on_each_nm2": {"C*": 4.9, "CO*": 1.9}, "most_limiting_step": "HCO* → CO* + H*, in the dose and purge of HCOOH. Its barrier on the bare face is 0.84 eV. Made ten times faster both ways, it raises the growth a few cycles later from 0.14 to 0.42, the most of 44 tried that pile up no residue. Over the last 20 of 200 more cycles the mean growth is 0.42 with that haste, and 0.14 without."}}, "optB88-vdW": {"outcomes": {"50 to 250 °C": "no growth of Ir, with solid C favoured", "275 to 500 °C": "self-limited growth, with solid C favoured", "525 to 650 °C": "self-limited growth"}, "°C": [100, 150, 200, 250, 300, 350, 400], "Ir in a cycle": [0, 0, 0, 0.088, 0.51, 0.56], "Ir from the precursor alone, with no sink for its carbon": [0, 0, 0, 0, 0, 0, 0], "Ir from the precursor alone, if its residues can form solids, and its carbon graphite, with no barrier": [0, 0, 0.034, 0.55, 8.8, 110, 880], "C left in broken ligands by its first dose": [11, 11, 9.3, 7.7, 7.0, 6.8, 6.7], "at_250_°C_where_the_cycles_give_no_growth": {"left_on_each_nm2": {"CO*": 6.3, "C*": 0.38}, "most_limiting_step": "CO* → CO(g), in the dose and purge of HCOOH. Its barrier on the bare face is 2.20 eV. Made ten times faster both ways, it raises the growth a few cycles later from 0.088 to 0.39, the most of 43 tried that pile up no residue. Over the last 20 of 200 more cycles the mean growth is 0.39 with that haste, and 0.088 without."}}, "RPBE": {"outcomes": {"50 to 650 °C": "no growth of Ir"}, "°C": [100, 150, 200, 250, 300, 350, 400], "Ir in a cycle": [0, 0, 0, 0, 0, 0, 0], "Ir from the precursor alone, with no sink for its carbon": [0, 0, 0, 0, 0, 0, 0], "Ir from the precursor alone, if its residues can form solids, and its carbon graphite, with no barrier": [0, 0, 0, 0, 0, 0, 0], "C left in broken ligands by its first dose": [0, 0, 0, 0, 0, 0, 0], "at_400_°C_where_the_cycles_give_no_growth": {"left_on_each_nm2": {"O*": 0.36}}}, "rev-vdW-DF2, if every adsorbate crowds every other": {"50 to 250 °C": "no growth of Ir, with solid C favoured", "275 to 350 °C": "self-limited growth, with solid C favoured", "375 to 650 °C": "self-limited growth"}}, "one_simulated_cycle": {"about": "Cycle 3 of rev-vdW-DF2's simulation at 350 °C, on each nm². Only the largest amounts are given.", "doses": [{"dose": "Ir(acac)3", "gases_given_off_less_taken_up": {"H2(g)": 3.5, "CO(g)": 2.9, "CO2(g)": 0.42, "Ir(acac)3(g)": -0.36, "H2O(g)": 0.24}, "left_after_its_purge": {"C*": 6.7}}, {"dose": "HCOOH", "gases_given_off_less_taken_up": {"HCOOH(g)": -46000, "H2(g)": 44000, "CO2(g)": 44000, "CO(g)": 2800, "H2O(g)": 2800}, "left_after_its_purge": {"C*": 2.9, "CO*": 1.9}}]}, "simulated_window_up_to_400_°C": {"rev-vdW-DF2": "none", "r²SCAN+rVV10": "none", "optB88-vdW": "none", "RPBE": "none", "agreement": "No functional has one.", "rev-vdW-DF2, if every adsorbate crowds every other": "375 to 400 °C", "rev-vdW-DF2, if the steps whose tops weren't found have no barrier": "none", "self-limited growth, without the window's other conditions": {"rev-vdW-DF2": "300 to 400 °C", "r²SCAN+rVV10": "350 to 400 °C", "optB88-vdW": "275 to 400 °C", "RPBE": "none"}}}